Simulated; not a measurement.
{"formula": "Tl4BrCl3", "space_group": "Pmmm", "property": "relaxed structure and formation energy", "method": {"name": "r²SCAN+rVV10", "program": "our DFT code"}, "notes": ["A learned potential took the relaxation's first steps, and DFT finished it. No distortion of lower symmetry was looked for, except any that an order of spins or orbitals brings, so the crystal may be unstable against one.", "The values with spin–orbit coupling rest on a further run, with no atom moved. All the others leave it out. In our tests on six compounds, our DFT code and VASP differed by 0.01 eV per atom on average in the coupling's effect on the formation energy.", "The hull is built from a list of measured and predicted phases of these elements, in the same method. Most of those were relaxed by a learned potential and then loosely by DFT, which in a few left the potential's cell as it was.", "Without spin–orbit coupling, which lowers free atoms of Tl, Pb, Bi and Po, the cohesive energy is too high.", "A label such as Tl1 counts that element's sites, in the structure's order.", "The formation energy is relative to hcp Tl, solid Br₂ and Cl₂ molecules.", "The relaxed crystal is itself among the listed phases, one from the Materials Project.", "Without spin–orbit coupling, the gap in r²SCAN+rVV10 of a halide of Tl or Pb is typically about 10% too narrow.", "With spin–orbit coupling a gap in r²SCAN+rVV10 is usually too narrow, so it needn't be nearer the real one than the gap without."], "values": {"formation_energy_eV_per_atom": -1.145, "energy_above_hull_meV_per_atom": 4, "cohesive_energy_eV_per_atom": 3.0, "band_gap_eV": 2.13, "gap_is_direct": true, "least_direct_gap_eV": 2.13, "density_g_per_cm3": 7.39, "volume_Å3_per_atom": 28.19, "magnetic_order": "none", "formation_energy_with_spin_orbit_eV_per_atom": -1.057, "band_gap_with_spin_orbit_eV": 1.51, "least_direct_gap_with_spin_orbit_eV": 1.66, "dimensions_of_bonding": 3, "is_polar": false, "nearest_neighbours_Å": {"Tl–Cl": 3.25, "Tl–Br": 3.32}, "neighbours": {"Tl1": "4 Br at 3.32 Å and 4 Cl at 3.35 Å [TlBr₄Cl₄ cube]", "Tl2": "8 Cl (4 at 3.29 and 4 at 3.32 Å) and 6 Tl (4 at 3.78 and 2 at 3.84 Å) [TlCl₈ cube]", "Tl3": "6 Cl (2 at 3.25 and 4 at 3.32 Å), 2 Br at 3.38 Å and 6 Tl (2 at 3.78, 2 at 3.84 and 2 at 3.89 Å) [TlCl₆Br₂ cube]", "Br": "8 Tl (4 at 3.32 and 4 at 3.38 Å)", "Cl1": "8 Tl (4 at 3.25 and 4 at 3.32 Å)", "Cl2": "8 Tl (2 at 3.29, 4 at 3.32 and 2 at 3.35 Å)"}, "lowest_mixture_of_other_formulas": [{"formula": "TlCl", "space_group": "Pm-3m", "share_of_atoms": 0.75, "formation_energy_eV_per_atom": -1.214, "structure_is_from": "the Materials Project"}, {"formula": "TlBr", "space_group": "Pm-3m", "share_of_atoms": 0.25, "formation_energy_eV_per_atom": -0.954, "structure_is_from": "the Materials Project"}], "energy_above_that_mixture_meV_per_atom": 4}, "structure": {"cell": {"a": 3.839, "b": 5.429, "c": 10.822}, "sites": [["Tl", "1a", 0, 0, 0], ["Tl", "1c", 0, 0, 0.5], ["Tl", "2r", 0, 0.5, 0.2575], ["Br", "1f", 0.5, 0.5, 0], ["Cl", "1h", 0.5, 0.5, 0.5], ["Cl", "2s", 0.5, 0, 0.2532]], "relaxed_in": "r²SCAN+rVV10", "before_relaxation": {"source": "a calculated one from the Materials Project", "space_group": "Pmmm", "cell": {"a": 3.944, "b": 5.575, "c": 11.139}, "sites": [["Tl", "1a", 0, 0, 0], ["Tl", "1c", 0, 0, 0.5], ["Tl", "2r", 0, 0.5, 0.2543], ["Br", "1f", 0.5, 0.5, 0], ["Cl", "1h", 0.5, 0.5, 0.5], ["Cl", "2s", 0.5, 0, 0.2509]]}}, "notes_on_the_results": {"notes": ["Through its 4 Br and 4 Cl, Tl1 shares faces with 6 Tl, edges with 12 Tl, and corners with 8 Tl. Through its 8 Cl, Tl2 shares faces with 6 Tl, edges with 12 Tl, and corners with 8 Tl. Through its 2 Br and 6 Cl, Tl3 shares faces with 6 Tl, edges with 12 Tl, and corners with 8 Tl.", "An estimate puts this formula's other structure higher. It rests on a stored DFT result in our DFT code's r²SCAN, shifted by a fit to the scale of our DFT code's r²SCAN+rVV10. Only the shift depends on a structure that a learned potential relaxed. The nearest is in space group P2/c, and is estimated to lie about 15 meV per atom higher.", "No moments survive from a start with parallel spins.", "The band gap is direct, at the zone-boundary point k = (0, 0.5, 0). Here k is in the reciprocal axes of the conventional cell."], "on_the_method": {"known_error": "On compounds with a large volume per atom in our tests, it missed measured formation enthalpies by 0.06 eV per atom and volumes by 1.7% on average. Its competing phases and elements may have used any of our builds. Put on one zero, their energies agreed within 0.13 meV per atom in nine of ten, but about one magnetic run in fifty ended in another state."}}, "run_times": {"relaxation_and_ground_state": ["The learned potential PET-MAD, first guess at the structure, which DFT may not use (8 atoms): 11 s on 4 vCPUs (AMD EPYC).", "Our DFT code, r²SCAN+rVV10 single point, 2 runs (8 atoms): 6 s (30 k-points) and 7 s (40 k-points, spin-polarised) on 4 vCPUs (AMD EPYC).", "Our DFT code, r²SCAN+rVV10 relaxation (8 atoms, 40 k-points, 6 steps): 15 s on 4 vCPUs (Intel Xeon).", "Our DFT code, r²SCAN+rVV10 relaxation (8 atoms, 180 k-points, 4 steps): 9 s on 16 vCPUs (AMD EPYC).", "Our DFT code, r²SCAN+rVV10 single point with band energies (8 atoms, 48 k-points, bands at 84 k-points): 7 s on 16 vCPUs (AMD EPYC).", "Our DFT code, r²SCAN+rVV10 single point with band energies (8 atoms, 48 k-points, bands at 15 k-points): 8 s on 4 vCPUs (AMD EPYC).", "Our DFT code, r²SCAN+rVV10+SOC single point with band energies, 2 runs (8 atoms, 30 k-points): 7 s (bands at 10 k-points) and 8 s (with a search for the band edges over many further k-points) on 16 vCPUs (AMD EPYC).", "Together these used 11 vCPU-minutes."]}}